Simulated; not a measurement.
{"formula": "PdPt3Te8", "space_group": "C2/m", "property": "electric field gradients and quadrupole couplings", "method": {"name": "r²SCAN+rVV10", "program": "our DFT code", "known_error": "These runs use's own PAW data, which differ from the ground state's."}, "notes": ["The gradients are for atoms at rest. Vzz is the tensor's principal value of largest size. A coupling is the size of eQVzz/h, for the isotope's tabulated quadrupole moment Q (Stone, IAEA, INDC(NDS)-0833, 2021). A site's number counts its element's sites in the structure's order.", "Spin–orbit coupling is left out, which can move the gradients at and beside Pt and Te. In our tests it moved some heavy elements' by next to nothing, and Bi's in Bi₂Se₃ by over half."], "caution": "Some of these results are doubtful; see the notes after them.", "values": {"sites": {"Pd": {"Vzz_1e21_V_per_m2": 2.12, "asymmetry": 0.16, "isotope": "105Pd", "quadrupole_coupling_size_MHz": 33.8, "highest_NQR_line_MHz": 10.1}, "Pt1": {"Vzz_1e21_V_per_m2": 7.33, "asymmetry": 0.05, "Vzz_axis": "at 53° to its shortest bond (to Te)"}, "Pt2": {"Vzz_1e21_V_per_m2": 7.43, "asymmetry": 0.09, "Vzz_axis": "along a"}, "Te1": {"Vzz_1e21_V_per_m2": -7.26, "asymmetry": 0.8}, "Te2": {"Vzz_1e21_V_per_m2": -1.87, "asymmetry": 0.32}, "Te3": {"Vzz_1e21_V_per_m2": -7.55, "asymmetry": 0.1}}}, "structure": {"cell": {"a": 10.484, "b": 8.088, "c": 8.743, "beta": 126.67}, "sites": [["Pd", "2a", 0, 0, 0], ["Pt", "2b", 0, 0.5, 0], ["Pt", "4f", 0.25, 0.25, 0.5], ["Te", "4i", 0.0355, 0, 0.3398], ["Te", "4i", 0.4615, 0, 0.6654], ["Te", "8j", 0.2122, 0.2501, 0.1669]], "relaxed_in": "r²SCAN+rVV10", "starting_structure": "a calculated one from the Alexandria database"}, "ground_state": {"method": "r²SCAN+rVV10", "program": "our DFT code", "energy_above_hull_meV_per_atom": 1, "magnetic_order": "none"}, "notes_on_the_results": {"notes": ["By Löwdin's projections in our DFT code, Pt1's d orbitals hold 8.92 electrons, and dxy + dx²−y² − (dxz + dyz)/2 − dz² is −0.05, with z along the axis of Vzz; Pt2's d orbitals hold 8.93 electrons, and dxy + dx²−y² − (dxz + dyz)/2 − dz² is −0.04, with z along the axis of Vzz. These counts move charge from anions to cations, so they compare only between sites with like neighbours, and to about 0.03 electron. A positive imbalance makes Vzz more positive, but uneven p orbitals, which aren't counted, often outweigh it.", "The gradient at Pd, Pt1 and Pt2 is what is left of large parts that cancel. In our repeats of gradients over 0.3 × 10²¹ V/m² that passed our other checks, our DFT code's and VASP's sizes differed by over a quarter at 3 of 36 sites of Pd.", "At Pd, Te1, Te2 and Te3, a coarser mesh of k-points may change the gradient by up to a quarter, or by 0.04 × 10²¹ V/m² where it is small.", "We haven't compared a gradient at Pt1 and Pt2 with measurement, so the known error doesn't cover it."]}, "run_times": {"this_property": ["Our DFT code, r²SCAN+rVV10 single point with electric field gradients (12 atoms, 640 k-points): 66 s on 16 vCPUs (Intel Xeon).", "Our DFT code, r²SCAN+rVV10 single point with electric field gradients on a coarser k-mesh as a check (12 atoms, 288 k-points): 97 s on 4 vCPUs (Intel Xeon).", "Our DFT code, r²SCAN+rVV10 single point (12 atoms, 288 k-points): 24 s on 16 vCPUs (AMD EPYC).", "Together these used 30 vCPU-minutes."]}}